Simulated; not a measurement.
{"formula": "Mg2Ag2Ga", "space_group": "Cmc2_1", "property": "optical response and colour of a metal", "method": {"name": "r²SCAN", "program": "dft", "known_error": "In our tests on 21 metals, its reflectance near 633 nm missed the measured one by 4 percentage points in the median, but by 19 to 28 in copper, TiN and AuAl₂, and in an earlier test by 38 in VN."}, "notes": ["The spectrum is that of independent particles, without local fields or spin–orbit coupling. The free electrons' damping isn't calculated, but taken as 0.1 eV. The transitions between bands are smeared by 0.1 eV, and their lifetimes, which would smooth peaks and dips, are left out.", "A reflectance is a flat surface's at normal incidence, and the colour is that of its mirror reflection in daylight. They and ε are means over polarisations. The film is free-standing and has that mean ε, and the sunlight is AM1.5G. The sphere is far smaller than the wavelength, and a value for a range is a mean over photon energy.", "r²SCAN puts the filled d bands of Ag too high, so any transitions from them begin too low, in a true metal by some tenths of an eV.", "The lowest plasmon is taken as the first energy at which ε₁ rises through zero with an ε₂ under 2, or under 5 if that zero is sharp. The strongest peak of energy loss can lie far higher. Over 8 eV ε₁ often grazes zero, so the plasmon can be many eV wide, and another zero could have counted. Its energy hasn't been tested against measurement."], "structure": {"cell": {"a": 4.344, "b": 14.82, "c": 5.657}, "sites": [["Mg", "4a", 0, 0.017, 0], ["Mg", "4a", 0, 0.218, 0.0337], ["Ag", "4a", 0, 0.1649, 0.5435], ["Ag", "4a", 0, 0.3919, 0.7486], ["Ga", "4a", 0, 0.3967, 0.267]], "relaxed_in": "r²SCAN", "starting_structure": "a calculated one from the Alexandria database"}, "values": {"unscreened_plasma_energy_of_free_electrons_eV": 5.79, "least_unscreened_plasma_energy_over_polarisations_eV": 4.88, "polarisation_of_plasmon_and_onset": "along a", "lowest_plasmon_eV": 10.84, "interband_onset_eV": null, "reflectance_percent": {"450 nm": 74, "550 nm": 71, "633 nm": 75, "650 nm": 76}, "permittivity_at_633_nm": {"ε1": -18, "ε2": 18}, "interband_ε2": {"0.5 eV": 86, "0.75 eV": 83, "1 eV": 64, "1.25 eV": 42, "1.5 eV": 29, "2 eV": 17, "3 eV": 9.0, "5 eV": 2.3}, "plasmonic_quality_−ε1/ε2_at_633_nm": 1.0, "colour_CIELAB": {"L*": 88, "a*": 2, "b*": -1, "C*": 3}, "sunlight_absorbed_by_an_opaque_piece_percent": 23, "daylight_through_a_10_nm_film_percent": 21, "width_of_hyperbolic_range_eV": 0.0, "absorption_of_a_small_sphere_in_water_um2_per_um3": {"400 to 700 nm": 12, "700 to 1350 nm": 2.5}, "mean_interband_ε2_from_800_to_2500_nm": 60}, "ground_state": {"method": "r²SCAN", "program": "dft", "energy_above_hull_meV_per_atom": 70, "magnetic_order": "none"}, "notes_on_the_results": {"notes": ["The free electrons' plasma energy is 5.79 eV (7.0 along a, 4.9 along b and 5.3 along c). The plasmon is given for light polarised along a, where the crystal conducts best. With the transitions between bands, the lowest plasmon lies at 10.84 eV, where that polarisation's ε₁ rises through zero and ε₂, with the free electrons' part, is 0.96.", "For light polarised along a, the ε₂ of the transitions between bands is already over 1 at 0.3 eV, the lowest energy that is looked at, so no onset is given. A clear window, in which it stays under 1 just above the plasmon, is looked for only where the plasmon lies under 5 eV.", "At 633 nm, depending on the polarisation, it reflects 73% along a, 80% along b and 73% along c, a contrast of 7 points.", "The absorption of a small sphere of it in water has no strong, clear peak between 0.5 and 5 eV, but rises to 225 μm² per μm³ by 5 eV. The sphere's plasmon needs ε₁ near −3.5 and a small ε₂."]}, "run_times": {"this_property": ["r²SCAN single point with independent-particle optics (10 atoms, 320 k-points, 80-point k-mesh for the optics, 126 bands, k·p interpolation between the k-points): 2.6 min on 4 vCPUs (Intel Xeon)."]}}